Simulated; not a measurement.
{"formula": "C14H10N4O4", "space_group": "P-1", "property": "electric field gradients and quadrupole couplings", "method": {"name": "r²SCAN+rVV10", "program": "dft", "known_error": "In our tests on 74 crystals, 83 quadrupole couplings of various elements lay typically 10% from the measured ones, and within 25% four times in five, though small ones can be far off."}, "notes": ["The gradients are for atoms at rest. Vzz is the tensor's principal value of largest size. A coupling is the size of eQVzz/h, for the isotope's tabulated quadrupole moment Q (Stone, IAEA, INDC(NDS)-0833, 2021). A site's number counts its element's sites in the structure's order.", "Our tests had no ²H, and no ¹⁴N in a molecule. Where water or a CH₃, NH₃ or NH₄ group turns, a measured coupling is an average, and can be far smaller.", "The remaining notes are on the crystal's structure and ground state.", "In a crystal of molecules, the gap in r²SCAN+rVV10 was typically 35 to 45% narrower than by G₀W₀ in our tests."], "structure": {"cell": {"a": 3.592, "b": 7.503, "c": 12.216, "alpha": 78.19, "beta": 83.83, "gamma": 82.75}, "sites": [["C", "2i", 0.0244, 0.0262, 0.3231], ["C", "2i", 0.0247, 0.2529, 0.7866], ["C", "2i", 0.1179, 0.7079, 0.3184], ["C", "2i", 0.1336, 0.0711, 0.8318], ["C", "2i", 0.1419, 0.8495, 0.3753], ["C", "2i", 0.2497, 0.5243, 0.3666], ["C", "2i", 0.4566, 0.5987, 0.9671], ["H", "2i", 0.0412, 0.142, 0.3621], ["H", "2i", 0.055, 0.3592, 0.8318], ["H", "2i", 0.2475, 0.0322, 0.913], ["H", "2i", 0.2556, 0.8209, 0.4563], ["H", "2i", 0.2291, 0.7399, 0.8349], ["O", "2i", 0.3008, 0.6021, 0.8746], ["O", "2i", 0.4704, 0.269, 0.9994], ["N", "2i", 0.1088, 0.9354, 0.7782], ["N", "2i", 0.3655, 0.3765, 0.405]], "relaxed_in": "r²SCAN+rVV10", "starting_structure": "a measured one from the Crystallography Open Database"}, "values": {"sites": {"C1": {"Vzz_1e21_V_per_m2": 3.1, "asymmetry": 0.77}, "C2": {"Vzz_1e21_V_per_m2": 3.48, "asymmetry": 0.35}, "C3": {"Vzz_1e21_V_per_m2": -2.52, "asymmetry": 0.55}, "C4": {"Vzz_1e21_V_per_m2": 3.48, "asymmetry": 0.77}, "C5": {"Vzz_1e21_V_per_m2": 3.08, "asymmetry": 0.3}, "C6": {"Vzz_1e21_V_per_m2": -3.66, "asymmetry": 0.05}, "C7": {"Vzz_1e21_V_per_m2": 3.47, "asymmetry": 0.65}, "H1": {"Vzz_1e21_V_per_m2": 2.75, "asymmetry": 0.08, "isotope": "2H", "quadrupole_coupling_size_MHz": 0.19, "highest_NQR_line_MHz": 0.146}, "H2": {"Vzz_1e21_V_per_m2": 2.76, "asymmetry": 0.05, "isotope": "2H", "quadrupole_coupling_size_MHz": 0.191, "highest_NQR_line_MHz": 0.145}, "H3": {"Vzz_1e21_V_per_m2": 2.74, "asymmetry": 0.04, "isotope": "2H", "quadrupole_coupling_size_MHz": 0.189, "highest_NQR_line_MHz": 0.144}, "H4": {"Vzz_1e21_V_per_m2": 2.78, "asymmetry": 0.06, "isotope": "2H", "quadrupole_coupling_size_MHz": 0.192, "highest_NQR_line_MHz": 0.147}, "H5": {"Vzz_1e21_V_per_m2": 1.23, "asymmetry": 0.27, "isotope": "2H", "quadrupole_coupling_size_MHz": 0.085, "highest_NQR_line_MHz": 0.069}, "O1": {"Vzz_1e21_V_per_m2": 11.4, "asymmetry": 0.09, "isotope": "17O", "quadrupole_coupling_size_MHz": 7.08, "highest_NQR_line_MHz": 2.12}, "O2": {"Vzz_1e21_V_per_m2": -15.2, "asymmetry": 0.03, "isotope": "17O", "quadrupole_coupling_size_MHz": 9.42, "highest_NQR_line_MHz": 2.82}, "N1": {"Vzz_1e21_V_per_m2": -8.15, "asymmetry": 0.31, "Vzz_axis": "at 59° to its shortest bond (to C)", "isotope": "14N", "quadrupole_coupling_size_MHz": 4.03, "highest_NQR_line_MHz": 3.33}, "N2": {"Vzz_1e21_V_per_m2": -8.09, "asymmetry": 0.02, "Vzz_axis": "towards a neighbouring C", "isotope": "14N", "quadrupole_coupling_size_MHz": 4.0, "highest_NQR_line_MHz": 3.02}}}, "ground_state": {"method": "r²SCAN+rVV10", "program": "dft", "energy_above_hull_meV_per_atom": 279, "magnetic_order": "none"}, "notes_on_the_results": {"notes": ["By Löwdin's projections, N1's p orbital along the axis of Vzz holds 1.53 electrons, and the two across it 1.17 each on average; N2's p orbital along the axis of Vzz holds 1.49 electrons, and the two across it 1.11 each on average. These counts move charge from anions to cations, so they compare only between sites with like neighbours, and to about 0.03 electron. In our tests such counts followed large changes of a gradient, but not always those of about 10%.", "The remaining notes are on the crystal's structure and ground state.", "Its volume ends 5% smaller than in the measured structure from which it began. The calculation leaves out thermal and zero-point expansion."]}, "run_times": {"this_property": ["r²SCAN+rVV10 single point with electric field gradients (32 atoms, 144 k-points): 15 s on 16 vCPUs (Intel Xeon).", "r²SCAN+rVV10 single point (32 atoms, 144 k-points): 17 s on 16 vCPUs (AMD EPYC).", "Together these used 8.5 vCPU-minutes."]}}